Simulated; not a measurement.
{"guest": "P", "face": "Mo(110)", "about": "P on the face and between the atoms under it. That bears on whether it gathers at the face of a growing film of Mo, or is buried in it. The face was cut from the crystal with a = 3.15 Å.", "coverage": "1 P atom in the cell, or 1.8 on each nm²", "method": "Plane-wave PAW DFT in VASP 6.6.1, with its usual datasets at 450 eV. rev-vdW-DF2 made the structures, from the proposals of the learned potential PET-MAD. RPBE, BEEF-vdW and r²SCAN+rVV10 are single points on those, with all lengths scaled to each one's own lattice. The face is an ideal one, in a small cell with no other defect, and energies are electronic unless they say otherwise. The slab is Mo48, 11.1 Å thick with its lowest 16 atoms held, in a cell of 0.56 nm² by 24.6 Å. Its k-mesh is 3×3 for structures and 5×5 for energies, which are extrapolated from a Gaussian smearing of 0.2 eV, and have a dipole correction. The slab's runs have no spin, and each state was tested for a magnet from one start in rev-vdW-DF2. Against rev-vdW-DF2's, lengths are +0.9% in RPBE, +0.6% in BEEF-vdW, +0.0% in r²SCAN+rVV10. A depth is measured from the surface that a ball of radius 4 Å traces as it rolls over the film's nuclei. An atom is on the face where that is negative, shallow down to 2.15 Å, and deep from there to 4.3 Å.", "search": "PET-MAD relaxed 47 starts of the atom, on the face and under it, and found 5 minima that leave the other atoms on their sites. DFT relaxed the lowest few of each zone, and also started in up to three shallow holes where PET-MAD has no minimum. A zone's state is the lowest that ended there. Any structure in which whole planes of the film had slid was set aside, even if lower, since these values are for the unfaulted film. PET-MAD then tried 17 bands between near minima, and 48 pushes of the atom. A top is the highest saddle that DFT converged on the lowest route that was found between two states, and was followed down on both sides. A route may begin at any site on the face whose depth is less than −0.8 Å, since moves along the face are taken to be easier. A lower state or route may exist, and a hop this near the face needn't have the bulk's barrier. Last, as a test, each buried state with a film atom over 0.6 Å off its clean site was shaken at random, by about 0.08 Å an atom, and relaxed again. One such shake can miss an unstable state.", "known_errors": ["Our check against measurements, mostly quoted ones, had only lone atoms in pure metals, with no halogen and only two on a lattice site. It added the interstitials' zero-point energies. For the deepest H's energy against the enthalpy of solution in the bulk, in 14 cases (H), rev-vdW-DF2 was off by a mean 0.11 eV (24% of their mean size), and by 21% in the changes between them, which met our mark. The first figure is 42% in RPBE, 52% in BEEF-vdW and 23% in r²SCAN+rVV10. For the face's state against the deepest, beside the enthalpy of segregation, in 15 cases (C, S, Si and H), rev-vdW-DF2 was off by a mean 0.29 eV (23% of their mean size), and by 56% in the changes between them, which missed our mark. The first figure is 25% in RPBE, 25% in BEEF-vdW and 30% in r²SCAN+rVV10. Those on a lattice site were off by 0.70 eV (50%) and 0.75 eV (79%), against measurements that we had marked beforehand as weak.", "For the barriers against measured ones, most of which are of diffusion in the bulk and were set beside the inner hop's, in 15 cases (C, H, N and O), rev-vdW-DF2 was off by a mean 0.24 eV (18% of their mean size), and by 34% in the changes between them, which missed our mark. The first figure is 17% in RPBE, 19% in BEEF-vdW and 19% in r²SCAN+rVV10.", "In random samples, the differences between a case's states and tops moved by a mean 0.01 eV (1% of their mean size) and at most 0.10 eV, in 174 cases, with two more k-points each way in rev-vdW-DF2. Lone atoms' formation energies then moved by a mean 0.01 eV (1% of their mean size) and at most 0.14 eV, in 171 cases. The Bader charges' grid wasn't tested.", "Our DFT code, a second code with its own datasets, differed on the energies between states and tops by a mean 0.02 eV (1% of their mean size) and at most 0.14 eV, in 122 cases, and in r²SCAN+rVV10 by a mean 0.02 eV (1% of their mean size) and at most 0.15 eV, in 122 cases. It didn't repeat the formation energies.", "On lattice sites, a larger slab moved those differences in rev-vdW-DF2 by a mean 0.11 eV (13% of their mean size) and at most 0.53 eV, in 18 cases, and the formation energies by a mean 0.09 eV (5% of their mean size) and at most 0.59 eV, in 20 cases.", "Between the atoms, a larger slab moved those differences in rev-vdW-DF2 by a mean 0.08 eV (4% of their mean size) and at most 0.37 eV, in 9 cases, and the formation energies by a mean 0.05 eV (4% of their mean size) and at most 0.20 eV, in 9 cases.", "With three times the starts, on the same potential, 1 of 119 states and 1 of 15 tops were new or over 0.05 eV lower."], "states": {"on the face": {"formation_energy_eV": {"from": "PH3 less 3/2 H2, in the gas", "rev-vdW-DF2": -2.46, "RPBE": -2.05, "BEEF-vdW": -2.34, "r²SCAN+rVV10": -2.54, "range": "0.49 eV, 21% of their mean size", "signs": "agree"}, "in_rev-vdW-DF2": {"depth_Å": -2.07, "height_over_the_clean_face's_outermost_atoms_Å": 1.72, "nearest_neighbours_Å": {"Mo": [2.39, 2.39, 2.73, 2.73]}, "bader_charge_e": -0.69, "largest_move_of_a_film_atom_Å": 0.1, "strain_energy_of_the_film_without_its_guests_on_the_structures_mesh_eV": 0.16, "wavenumbers_cm-1": "121 265 329", "it_and_its_neighbours_Å": "P 0.00 0.00 1.72; Mo 1.35 -0.96 0.01; Mo -1.35 0.96 0.01; Mo 1.26 1.79 0.09; Mo -1.26 -1.79 0.09"}}, "shallow": {"formation_energy_eV": {"from": "PH3 less 3/2 H2, in the gas", "rev-vdW-DF2": 4.02, "RPBE": 4.27, "BEEF-vdW": 3.96, "r²SCAN+rVV10": 4.26, "range": "0.31 eV, 8% of their mean size", "signs": "agree"}, "energy_over_that_on_the_face_eV": {"rev-vdW-DF2": 6.48, "RPBE": 6.32, "BEEF-vdW": 6.3, "r²SCAN+rVV10": 6.8, "range": "0.50 eV, 8% of their mean size", "signs": "agree"}, "in_rev-vdW-DF2": {"depth_Å": 2.14, "height_over_the_clean_face's_outermost_atoms_Å": -2.11, "nearest_neighbours_Å": {"Mo": [2.16, 2.16, 2.29, 2.29, 2.3, 2.31]}, "bader_charge_e": -0.79, "largest_move_of_a_film_atom_Å": 0.6, "strain_energy_of_the_film_without_its_guests_on_the_structures_mesh_eV": 4.1, "wavenumbers_cm-1": "384 426 587", "it_and_its_neighbours_Å": "P 0.00 0.00 -2.11; Mo -1.76 1.25 -1.97; Mo 1.76 -1.25 -1.97; Mo -1.32 -1.87 -2.05; Mo 1.32 1.87 -2.05; Mo 0.00 0.00 0.19; Mo 0.00 0.00 -4.42"}}, "deep": {"formation_energy_eV": {"from": "PH3 less 3/2 H2, in the gas", "rev-vdW-DF2": 3.91, "RPBE": 4.11, "BEEF-vdW": 3.84, "r²SCAN+rVV10": 4.12, "range": "0.28 eV, 7% of their mean size", "signs": "agree"}, "energy_over_that_on_the_face_eV": {"rev-vdW-DF2": 6.37, "RPBE": 6.16, "BEEF-vdW": 6.18, "r²SCAN+rVV10": 6.66, "range": "0.50 eV, 8% of their mean size", "signs": "agree"}, "in_rev-vdW-DF2": {"depth_Å": 4.11, "height_over_the_clean_face's_outermost_atoms_Å": -4.25, "nearest_neighbours_Å": {"Mo": [2.14, 2.14, 2.29, 2.3, 2.34, 2.35]}, "bader_charge_e": -0.81, "largest_move_of_a_film_atom_Å": 0.57, "strain_energy_of_the_film_without_its_guests_on_the_structures_mesh_eV": 3.89, "wavenumbers_cm-1": "351 419 616", "it_and_its_neighbours_Å": "P 0.00 0.00 -4.25; Mo 1.75 -1.24 -4.31; Mo -1.75 1.24 -4.31; Mo -1.32 -1.87 -4.28; Mo 1.32 1.87 -4.28; Mo 0.00 0.00 -1.91; Mo 0.00 0.00 -6.60"}}}, "barriers": {"rates": "By transition-state theory for one atom, at kT/h over the highest in free energy of the top and the two states, with no tunnelling or count of equivalent paths. Only that atom vibrates, harmonically and as in rev-vdW-DF2, with modes under 50 cm⁻¹ raised to that. At a top it has the two modes across its own motion.", "°C": [200, 300, 400], "from the face to the shallow state": {"route": "PET-MAD's route has 4 saddles, of which DFT tried the highest 1. DFT tried the tops of 3 routes.", "inward": {"barrier_eV": {"rev-vdW-DF2": 6.48, "RPBE": 6.32, "BEEF-vdW": 6.3, "r²SCAN+rVV10": 6.81, "range": "0.51 eV, 8% of their mean size"}, "rev-vdW-DF2_zero_point_change_to_the_top_eV": 0.01, "rev-vdW-DF2_prefactor_at_300_°C_per_s": "1.9e+12", "log10_rate_constant_per_s": {"rev-vdW-DF2": [-57.1, -45.0, -36.4], "RPBE": [-55.3, -43.5, -35.2], "BEEF-vdW": [-55.2, -43.4, -35.0], "r²SCAN+rVV10": [-60.5, -47.7, -38.8], "range": [5.3, 4.3, 3.8]}}, "outward": {"no_single_barrier_or_rate": "On PET-MAD the route passes a minimum 2.4 eV under this state, at a depth of 1.9 Å, from which it has to climb 1.4 eV. If it is that deep, it would hold the atom, and the top's height wouldn't give the time that this way takes.", "top_over_this_state_eV": {"rev-vdW-DF2": 0.0, "RPBE": 0.0, "BEEF-vdW": 0.0, "r²SCAN+rVV10": 0.01, "range": "0.01 eV, of values near zero"}}, "top_in_rev-vdW-DF2": {"depth_Å": 2.16, "height_over_the_clean_face's_outermost_atoms_Å": -2.14, "nearest_neighbours_Å": {"Mo": [2.16, 2.17, 2.29, 2.29, 2.31, 2.31]}, "bader_charge_e": -0.8, "largest_move_of_a_film_atom_Å": 0.66, "strain_energy_of_the_film_without_its_guests_on_the_structures_mesh_eV": 4.13, "wavenumbers_cm-1": "427 474", "it_and_its_neighbours_Å": "P 0.00 0.00 -2.14; Mo -1.76 1.24 -1.90; Mo 1.77 -1.25 -1.99; Mo -1.29 -1.89 -2.05; Mo 1.35 1.85 -2.05; Mo 0.05 -0.03 -4.44; Mo 0.04 -0.03 0.18"}, "minima_on_its_two_sides_in_rev-vdW-DF2": {"outer": {"is": "with one of the film's atoms moved by over 1.5 Å", "depth_Å": 1.99, "eV_against_the_top_on_the_structures_mesh": -3.02}, "inner": {"is": "shallow", "depth_Å": 2.15, "eV_against_the_top_on_the_structures_mesh": 0.0}}}, "from the shallow state to the deep state": "Unknown, which doesn't show that it's high. On DFT's path whole planes of the film slid sideways."}, "doubts": ["Some of these results are doubtful; see the notes after them."], "notes_on_the_results": {"doubts": ["The shallow state isn't the lowest that was found. A structure with one of the film's atoms moved by over 1.5 Å lies 3.02 eV lower, in rev-vdW-DF2 on the structures' mesh, and such structures weren't sought for themselves.", "The deep state isn't the lowest that was found. A structure with whole planes of the film slid sideways lies 2.24 eV lower, in rev-vdW-DF2 on the structures' mesh, and such structures weren't sought for themselves."]}, "run_times": ["rev-vdW-DF2 single points on a crystal at several volumes in VASP (1 atoms): 353 s on 16 vCPUs (AMD EPYC).", "RPBE single points on a crystal at several volumes in VASP (1 atoms): 25 s on 16 vCPUs (AMD EPYC).", "BEEF-vdW single points on a crystal at several volumes in VASP (1 atoms): 420 s on 16 vCPUs (AMD EPYC).", "r²SCAN+rVV10 single points on a crystal at several volumes in VASP (1 atoms): 94 s on 16 vCPUs (AMD EPYC).", "a search with the learned potential PET-MAD, 5 runs (48 to 49 atoms): 23 to 1,450 s each on 16 vCPUs (AMD EPYC, Intel Xeon).", "rev-vdW-DF2 relaxation of a slab in VASP, with the learned potential PET-MAD choosing the steps, 14 runs (48 to 49 atoms): 592 to 3,839 s each on 16 vCPUs (AMD EPYC, Intel Xeon).", "rev-vdW-DF2 single point on a slab in VASP, with Bader's charges by critic2, 5 runs (48 to 49 atoms): 688 to 1,174 s each on 16 vCPUs (AMD EPYC, Intel Xeon).", "RPBE, BEEF-vdW and r²SCAN+rVV10 single points on a slab in VASP, 5 runs (48 to 49 atoms): 2,494 to 4,160 s each on 16 vCPUs (AMD EPYC, Intel Xeon).", "rev-vdW-DF2 test for spin in VASP (48 atoms): 1,898 s on 16 vCPUs (AMD EPYC).", "rev-vdW-DF2 test for spin, force constants of a guest, and single point without it in VASP, 4 runs (49 atoms): 2,398 to 3,465 s each on 16 vCPUs (AMD EPYC, Intel Xeon).", "rev-vdW-DF2 search for a saddle in VASP, with the learned potential PET-MAD choosing the steps, 5 runs (49 atoms): 1,967 to 14,881 s each on 16 vCPUs (AMD EPYC).", "rev-vdW-DF2 relaxations from a saddle's two sides in VASP, with the learned potential PET-MAD choosing the steps, 5 runs (49 atoms): 3,844 to 10,636 s each on 16 vCPUs (AMD EPYC, Intel Xeon).", "rev-vdW-DF2 band between two minima in VASP, with the learned potential PET-MAD choosing the steps, 2 runs (49 atoms): 3,920 to 24,865 s each on 32 vCPUs (AMD EPYC, Intel Xeon).", "rev-vdW-DF2 relaxation of a molecule, and its single points in four functionals, in VASP, 2 runs (2 to 4 atoms): 132 to 197 s each on 16 vCPUs (AMD EPYC)."]}